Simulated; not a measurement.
{"formula": "Ba2ScTiS6", "space_group": "R-3m", "property": "electric field gradients and quadrupole couplings", "method": {"name": "r²SCAN", "program": "dft", "known_error": "In our tests on 74 crystals, 83 quadrupole couplings of various elements lay typically 10% from the measured ones, and within 25% four times in five, though small ones can be far off."}, "notes": ["The gradients are for atoms at rest. Vzz is the tensor's principal value of largest size. A coupling is the size of eQVzz/h, for the isotope's tabulated quadrupole moment Q (Stone, IAEA, INDC(NDS)-0833, 2021). A site's number counts its element's sites in the structure's order."], "structure": {"cell": {"a": 6.873, "c": 35.15}, "sites": [["Ba", "6c", 0, 0, 0.124], ["Ba", "6c", 0, 0, 0.2895], ["Sc", "3a", 0, 0, 0], ["Sc", "3b", 0, 0, 0.5], ["Ti", "6c", 0, 0, 0.4131], ["S", "18h", 0.1641, 0.8359, 0.6248], ["S", "18h", 0.1661, 0.8339, 0.4551]], "relaxed_in": "r²SCAN", "starting_structure": "a calculated one from the Alexandria database"}, "values": {"sites": {"Ba1": {"Vzz_1e21_V_per_m2": 4.41, "asymmetry": 0.0, "isotope": "137Ba", "quadrupole_coupling_size_MHz": 25.2, "highest_NQR_line_MHz": 12.6}, "Ba2": {"Vzz_1e21_V_per_m2": 1.19, "asymmetry": 0.0, "isotope": "137Ba", "quadrupole_coupling_size_MHz": 6.77, "highest_NQR_line_MHz": 3.38}, "Sc1": {"Vzz_1e21_V_per_m2": -0.31, "asymmetry": 0.0, "Vzz_axis": "along c", "isotope": "45Sc", "quadrupole_coupling_size_MHz": 1.66, "highest_NQR_line_MHz": 0.357}, "Sc2": {"Vzz_1e21_V_per_m2": -2.35, "asymmetry": 0.0, "Vzz_axis": "along c", "isotope": "45Sc", "quadrupole_coupling_size_MHz": 12.5, "highest_NQR_line_MHz": 2.68}, "Ti": {"Vzz_1e21_V_per_m2": -0.85, "asymmetry": 0.0, "isotope": "49Ti", "quadrupole_coupling_size_MHz": 5.06, "highest_NQR_line_MHz": 1.08}, "S1": {"Vzz_1e21_V_per_m2": -1.11, "asymmetry": 0.73, "isotope": "33S", "quadrupole_coupling_size_MHz": 1.86, "highest_NQR_line_MHz": 1.01}, "S2": {"Vzz_1e21_V_per_m2": -1.95, "asymmetry": 0.53, "isotope": "33S", "quadrupole_coupling_size_MHz": 3.27, "highest_NQR_line_MHz": 1.71}}}, "ground_state": {"method": "r²SCAN", "program": "dft", "energy_above_hull_meV_per_atom": 104, "magnetic_order": "none"}, "notes_on_the_results": {"notes": ["At Ba1, Ba2, Ti, S1 and S2, a coarser mesh of k-points may change the gradient by up to a quarter, or by 0.04 × 10²¹ V/m² where it is small."]}, "run_times": {"this_property": ["r²SCAN single point with electric field gradients, 2 runs (20 atoms): 14 s (500 k-points) and 15 s (196 k-points) on 16 vCPUs (Intel Xeon)."]}}